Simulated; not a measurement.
{"formula": "SrAg2Ge2", "space_group": "I4/mmm", "property": "orbital make-up of the electronic states", "method": {"name": "r²SCAN, with Löwdin's projections of the states", "program": "our DFT code", "known_error": "In our tests on 61 crystals, our DFT code and VASP agreed within 0.05 eV on a centre and 1 point on a share nine times in ten, but another choice of orbitals often changes a share by 10 to 60% of itself, and typically moves a centre by 0.1 eV, or by 0.3 for an early metal's d and 0.7 for a metal's p."}, "notes": ["Our DFT code projects the states on free atoms' orbitals, made orthogonal by Löwdin's method, and our own script averages over energy, so counts and shares are approximate.", "A shell's centre is the mean energy of the middle 80% of its filled states, over all its element's atoms, and its marks are the means around their 10% and 90% points. Its count includes its share of the bonds, so a formally empty shell has one too.", "Energies are from the Fermi level, and states are counted down to −12 eV, or −17 for Ge 4s and Ge 4p. A shell may have gaps between its marks, so its centre is a mean and needn't be a level. Weight in a distant band can pull a mark far out, and the centre too.", "Densities of states are of both spins, and are converged to about 5%, except beside narrow peaks and in dips. Those at the Fermi level are averaged over about 0.1 eV, so beside a steep edge they take in its tail.", "The rest of the states lies in shells that aren't named, such as most elements' outer s, or in no orbital, as between the atoms. Most metals' empty p shells aren't projected on, so their neighbours' counts and shares take in part of that weight.", "The empty d shell of Sr is projected on for the shares, and not for the counts.", "The d shell of Sr is wide enough to take in part of the neighbours' states, so its weight at the Fermi level can be too high."], "structure": {"cell": {"a": 4.469, "c": 10.767}, "sites": [["Sr", "2a", 0, 0, 0], ["Ag", "4d", 0, 0.5, 0.25], ["Ge", "4e", 0, 0, 0.3861]], "relaxed_in": "r²SCAN", "starting_structure": "a measured one from the Crystallography Open Database"}, "values": {"filled_shells": {"Ag 4d": {"electrons_per_atom": 9.8, "centre_eV": -5.04, "lower_mark_eV": -5.8, "upper_mark_eV": -3.9}, "Ge 4s": {"electrons_per_atom": 1.6, "centre_eV": -8.59, "lower_mark_eV": -10.3, "upper_mark_eV": -2.8}, "Ge 4p": {"electrons_per_atom": 3.4, "centre_eV": -2.65, "lower_mark_eV": -6.2, "upper_mark_eV": -0.6}}, "states_at_the_fermi_level_per_eV_per_atom": 0.29, "mean_states_per_eV_per_atom_in_ranges_from_the_fermi_level": {"−1.5 to 0 eV": 0.47, "−0.3 to 0 eV": 0.31, "0 to 0.3 eV": 0.29, "0 to 1.5 eV": 0.22}, "shares_at_the_fermi_level_percent": {"Ge 4p": 58, "Sr 4d": 17, "Ag 4d": 10, "Ge 4s": 5, "the rest": 10}, "states_at_the_fermi_level_per_eV_per_atom_of_its_element": {"Sr 4d": 0.25, "Ag 4d": 0.073, "Ge 4s": 0.036, "Ge 4p": 0.42}}, "ground_state": {"method": "r²SCAN", "program": "our DFT code", "energy_above_hull_meV_per_atom": 0, "magnetic_order": "none"}, "notes_on_the_results": {"notes": ["Within 1.5 eV of the Fermi level the density of states, per eV and atom and averaged over about 0.1 eV, is highest (0.62) at −0.90 eV. It stays above half of that from −2.63 to −0.12 eV. Within 1.5 eV of the Fermi level it is lowest (0.15) at the upper end of that range."]}, "run_times": {"this_property": ["Our DFT code, r²SCAN single point with density of states, 2 runs (5 atoms, 9×9×9 k-mesh, 16×16×16 k-mesh for the density of states): 16 to 26 s each on 4 vCPUs (AMD EPYC).", "Of these, the runs added for the analysis of the shells used 64 vCPU-seconds.", "Of these, the runs added for the analysis of the Fermi level used 1.7 vCPU-minutes."]}}